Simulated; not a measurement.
{"formula": "Mo2BC", "space_group": "Cmcm", "property": "relaxed structure and ground state", "method": {"name": "HSEsol", "program": "dft", "in_general": "The crystal is relaxed with density functional theory in a plane-wave PAW code, using HSEsol, a hybrid of PBEsol with a quarter of exact exchange at short range, with spin. DFT starts from a learned potential's guess (PET-MAD or PET-OMat) where that lies near the starting structure, and from the starting structure too where the guess goes far. A few collinear magnetic orders are tried wherever a moment survives, and the relaxation keeps the starting symmetry unless such an order lowers it. All this is at 0 K, for perfectly ordered crystals, without zero-point energy, spin–orbit coupling, a Hubbard U or long-range dispersion forces. Here r²SCAN relaxes each crystal first and searches its magnetic orders. HSEsol then relaxes it again on a coarser k-mesh, and its energy is corrected to the usual mesh by the change that r²SCAN shows between the two. In HSE06, where we tested it, that leaves an error of about 2 meV per atom in an insulator, and up to 20 in a metal. Where both functionals give a crystal no moments and a gap of over 0.15 eV, and r²SCAN shows that the coarser mesh displaces its structure, that is corrected in the same way.", "caveats": ["HSEsol keeps HSE06's screening length, which HSE06's authors chose partly by its agreement with 13 solids' measured band gaps."]}, "notes": ["HSEsol began from r²SCAN's result, and ran on a coarser k-mesh. Its energy is corrected to the usual mesh by the change that r²SCAN shows between the two, which in a metal leaves it uncertain by 5 to 20 meV per atom."], "structure": {"cell": {"a": 3.063, "b": 17.234, "c": 3.03}, "sites": [["Mo", "4c", 0, 0.072, 0.25], ["Mo", "4c", 0, 0.3151, 0.25], ["B", "4c", 0, 0.4713, 0.25], ["C", "4c", 0, 0.1913, 0.25]], "relaxed_in": "HSEsol", "starting_structure": "a calculated one from the Materials Project", "before_relaxation": {"space_group": "Cmcm", "cell": {"a": 3.115, "b": 17.541, "c": 3.077}, "sites": [["Mo", "4c", 0, 0.0719, 0.25], ["Mo", "4c", 0, 0.3145, 0.25], ["B", "4c", 0, 0.4721, 0.25], ["C", "4c", 0, 0.1912, 0.25]]}}, "values": {"volume_Å3_per_atom": 9.99, "density_g_per_cm3": 8.92, "formation_energy_eV_per_atom": -0.321, "band_gap_eV": 0.0, "magnetic_order": "none"}, "notes_on_the_results": {"notes": ["Relaxed Mo₂BC: space group Cmcm, 8 atoms in the primitive cell, 9.99 Å³ per atom, 8.92 g/cm³", "Neighbours: Mo1 has 1 C at 2.06 Å, 6 B (4 at 2.28 and 2 at 2.31 Å) and 10 Mo at 2.90 to 3.06 Å. Mo2 has 5 C (1 at 2.13 and 4 at 2.16 Å), 1 B at 2.69 Å and 12 Mo at 2.90 to 3.11 Å [MoC₅B octahedron, uneven bonds]. B has 2 B at 1.81 Å (114° apart) and 7 Mo (4 at 2.28, 2 at 2.31 and 1 at 2.69 Å). C has 6 Mo (1 at 2.06, 1 at 2.13 and 4 at 2.16 Å).", "Formation energy: −0.321 eV per atom, from bcc Mo (space group Im-3m), α-rhombohedral B (space group R-3m) and graphite (space group P6_3/mmc).", "Magnetism: no moments. No lower state with moments came from a search in r²SCAN, or from a start with high spins in HSEsol.", "r²SCAN had relaxed the crystal to 10.33 Å³ per atom.", "Band gap (HSEsol): none, so it is a metal."]}, "run_times": {"this_calculation": ["r²SCAN single point, 15 runs: from 5 s (8 atoms, 384 k-points, light settings) to 32 s (16 atoms, 240 k-points, spin-polarised, light settings) on 4 vCPUs, summing to 3.3 min.", "r²SCAN relaxation, 2 runs (8 atoms): 14 s (1,056 k-points, 4 steps) and 23 s (560 k-points, 6 steps) on 4 vCPUs.", "HSEsol single point, 3 runs (8 atoms, 160 k-points): from 28 s to 61 s (spin-polarised) on 16 vCPUs, summing to 2.4 min.", "HSEsol relaxation (8 atoms, 160 k-points, 6 steps): 2.2 min on 16 vCPUs (Intel Xeon).", "Together these used 90 vCPU-minutes."]}}